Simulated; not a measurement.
{"formula": "Sr2CrOsO6", "space_group": "R-3", "property": "magnetic ordering temperature, exchange couplings and magnons", "method": {"name": "r²SCAN linear response, with a classical Monte Carlo", "program": "The DFT code and UppASD 6.0.2", "known_error": "On insulators it came within a fifth of the measured ordering temperature for 10 of 16 in our first test, but within a quarter for only 3 of 11 in a second, where it gave 0.5 to 5 times the measured one."}, "notes": ["The spins are turned slightly, with all the electrons free to relax, and the energy is mapped on E = −Σ J e·e over pairs of unit vectors, so a positive J favours parallel spins.", "The response is on a k-mesh of 162 points, with 112 empty bands and a smearing of 0.05 eV.", "Moments on 4d and 5d elements, here Os, often shrink when they're turned far, which this model leaves out. Of the insulators on which we first tested this response against measurement, only one had such spins.", "The response leaves out the U with which the crystal was relaxed.", "The Curie–Weiss temperature is much rougher than an ordering temperature, and can have the wrong sign where couplings compete.", "A coupling's neighbours are the number of such pairs that an atom of its first site has, on average.", "With the same couplings, quantum spins S would have mean-field and Curie–Weiss temperatures (S + 1)/S times as large as these classical ones.", "For Cr, Mn, Fe and Ni, r²SCAN's couplings are about 1.1 to 1.7 times too strong (judging by Alaei et al., arXiv:2504.15764). Classical spins order too low, which partly hides that in the temperature.", "The values leave out spin–orbit coupling.", "The remaining notes are on the crystal's structure and ground state.", "With spin–orbit coupling a gap in r²SCAN+U is usually too narrow, so it needn't be nearer the real one than the gap without.", "The magnetic orders were compared without spin–orbit coupling, which is strong on Os, and can change which is lowest.", "r²SCAN+U can choose the wrong magnetic order, or give one to a crystal that really has none."], "caution": "The crystal's structure or ground state is in some doubt; see the notes after the results.", "structure": {"cell": {"a": 5.535, "c": 13.459}, "sites": [["Sr", "6c", 0, 0, 0.2499], ["Cr", "3a", 0, 0, 0], ["Os", "3b", 0, 0, 0.5], ["O", "18f", 0.001, 0.4666, 0.2498]], "relaxed_in": "r²SCAN+U (U = 1 eV on Cr)", "starting_structure": "a calculated one from the Materials Project"}, "values": {"curie_temperature_K": 546, "mean_field_temperature_K": 773, "curie_weiss_temperature_K": -857, "model_keeps_the_order": true, "magnon_bandwidth_meV": 162, "mean_spins_with_what_they_induce_μB": {"Cr": 2.71, "Os": 2.69}, "chief_couplings": [{"pair": "Cr–Os", "distance_Å": 3.9, "neighbours": 6, "spins": "opposed", "J_meV": -34.7}, {"pair": "Os–Os", "distance_Å": 5.51, "neighbours": 6, "spins": "parallel", "J_meV": -2.1}, {"pair": "Os–Os", "distance_Å": 5.54, "neighbours": 6, "spins": "parallel", "J_meV": -1.6}]}, "measured": ["The measured magnetic order is ferrimagnetic, at 5 K, by neutron diffraction, on a powder (Morrow et al., arXiv:1509.00901, 2015).", "The measured Curie temperature is about 725 K, by SQUID magnetometry, on a polycrystal (Krockenberger et al., arXiv:0705.0336, 2007).", "A real order can be non-collinear, or repeat over a longer distance than any of the few arrangements that are calculated.", "Measured: Curie temperature 725 K."], "ground_state": {"method": "r²SCAN+U", "program": "dft", "energy_above_hull_meV_per_atom": 0, "magnetic_order": "ferrimagnetic"}, "notes_on_the_results": {"notes": ["In this calculation it is an insulator. The moment on O (0.11 μB) counts as induced, and not as a spin.", "All of one atom's couplings add up to: Cr +216, Os +182 meV. In such a sum each counts as positive where it favours this order. The model fades them out between 7 and 14 Å, and each sum is of the faded ones, though the chief couplings are given whole. In the model, parallel spins lie 210 meV per spin above this order, with the structure held.", "In the model this order is stable against every small turn, so no spiral, canting or other order lies lower.", "The magnons are from linear spin-wave theory without anisotropy, and long waves travel at 52 km/s.", "The remaining notes are on the crystal's structure and ground state.", "The crystal has moments on Os, which has no U, and in our tests on such compounds the gap in r²SCAN+U was typically a third of HSE06's."]}, "run_times": {"this_property": ["r²SCAN single point (10 atoms, 5×5×5 k-mesh, spin-polarised, light settings): 5 s on 4 vCPUs (Intel Xeon 6975P-C).", "r²SCAN single point with exchange couplings (10 atoms, 162 k-points, spin-polarised): 2.9 min on 4 vCPUs (Intel Xeon 6975P-C).", "UppASD, classical Heisenberg Monte Carlo temperature scan with the model's ground state and spin waves (2 spins and 178 couplings per cell, supercells of some thousands of spins): 23 s on 16 vCPUs (AMD EPYC).", "Together these used 18 vCPU-minutes."]}}